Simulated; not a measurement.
{"title": "Br₂ breaking the Si–Si back bond of (*Si)₂SiBr₂, on Si(100)-(2×1), with one Br on each dimer atom (after 1 Br₂)", "sort": "cleavage of a back bond", "process": "chemical etching, by neutral molecules or atoms in a vacuum, with no ions, light or solvent", "equation": "(*Si)₂SiBr₂ + Br₂(g) → (*Si)SiBr₃ + *SiBr", "notation": "A star marks an atom that is bound to the rest of the solid, a dot a dangling bond, and (g) one molecule or atom in the gas.", "surface": "Si(100)-(2×1), with one Br on each dimer atom. The surface had already been through (*Si)₂(*SiBr)SiBr + Br₂(g) → (*Si)₂SiBr₂ + *SiBr₂. Each earlier step gave the lowest such product that a search found, whatever its barrier. Br81 also leans on Si52, at 2.5 Å, which the site's formula leaves out.", "molecules": ["Br₂, bromine"], "series": [{"series": "A molecule breaks one of a surface atom's bonds (the proton's relay: none; the surface: Si(100)-(2×1), with one Br on each dimer atom; the site: 1; the bond: to *Si (a back bond); the atom's end groups: Br₂; the atom's bonds to the solid: 2; the earlier steps: 1 × Br₂)", "what_changes": "the etchant", "here": "Br₂"}, {"series": "A molecule breaks one of a surface atom's bonds (the etchant: Br₂; the proton's relay: none; the atom's end groups: Br₂; the atom's bonds to the solid: 2; the earlier steps: 1 × Br₂; the kind of bond: one to the solid)", "what_changes": "the surface and its site", "here": "Si(100)-(2×1), with one Br on each dimer atom; site 1; (*Si)₂SiBr₂; bond to *Si (a back bond)"}, {"series": "A molecule breaks one of a surface atom's bonds (the etchant: Br₂; the proton's relay: none; the surface: Si(100)-(2×1), with one Br on each dimer atom; the site: 1; the atom's end groups at first: Br; the kind of bond: one to the solid; the earlier steps' gas: Br₂)", "what_changes": "the number of earlier steps on that atom, and where an atom has unlike bonds the one that breaks", "here": "1, (*Si)₂SiBr₂, bond to *Si (a back bond)"}, {"series": "A molecule breaks one of a surface atom's bonds (the etchant: X₂; the proton's relay: none; the surface: Si(100)-(2×1), with one X on each dimer atom; the site: 1; the bond: to *Si (a back bond); the atom's end groups: X₂; the atom's bonds to the solid: 2; the earlier steps: 1 × X₂)", "what_changes": "the halogen X", "here": "Br"}], "method": {"slab": "The slab was cut from the bulk crystal, with 7 atomic layers and an H-capped back. The lowest 2 layers and their H are held. For this record DFT relaxed all but the 32 held atoms of the slab's 82 (Si₅₆H₁₆Br₁₀), in a periodic cell of 10.87 by 10.87 Å at 90° (1.18 nm²) that is 27.5 Å high.", "dft": "Plane-wave PAW DFT, with a cutoff of 510 eV (around which the plane waves fade out), a 2×2 mesh of k-points shifted from Γ by 0.5 and 0.5 of a step, Gaussian smearing of 0.01 eV and a dipole correction. Each gas is one molecule in a box, at the same cutoff. Structures were converged on r²SCAN+rVV10's own forces, to 0.03 eV/Å unless a doubt says otherwise, by our optimiser, in which a learned potential only chooses the next point. Each energy is then a single point with a search for lower electronic states, magnetic ones included. The values in HSE06-D3(BJ), rev-vdW-DF2 and RPBE are such single points on r²SCAN+rVV10's structures, and not those methods' own minima or saddles. RPBE has no dispersion term, so can put a state that dispersion binds, as it does a large adsorbed molecule, far too high.", "search": "Paths were searched with the potential PET-MAD (PET-MAD-S 1.6, learned from r²SCAN without spin), with D3(BJ) added. From 2 choices of reacting atoms it relaxed 112 poses with the bonds half made, tried to climb from 18 of them to saddles, and drove the bonds from 26 other starts, and found 2 paths, repeats included. The lowest paths, if any, were then tried in DFT. Each saddle has a negative curvature in DFT, and was followed down on both sides. A lower path, or another reaction altogether, may exist. Any barrier between the gas and the path's start wasn't searched for in DFT. Beside those counts, a second search from 33 new starts, with another learned potential, offered DFT no further path. Paths that begin after some other reaction were refused. That was so for 24 of the first search's tries, so another reaction may come first. The lowest product was also sought by a second search, from new starts. Products with no other broken bond were also sought from every side of the bond. The searches for paths gave DFT none of this step. In a further try DFT started again from 1 saddle of earlier searches, with the product at any like bond now counting. Of 1 start, 1 gave the step's new bonds with no other change, and none took the etchant to another atom or bond. The path that is given came from that try.", "clusters": "A value “on a cluster” is the slab's in HSE06-D3(BJ), plus the named method's less HSE06-D3(BJ)'s on H16Br6Si12, which is cut from each structure around the reacting atoms, with H on its 16 cut bonds. A gas is its own cluster. Those runs are the DFT code's, all-electron and scalar-relativistic, with the functionals in x2c-TZVPPall with added diffuse functions, and with no counterpoise correction. Whatever the cluster leaves out, such as most of a molecule's binding by dispersion, stays the hybrid's. As a test of the cut, the change from r²SCAN+rVV10 to HSE06-D3(BJ) in the reaction energy differs by 0.14 eV between cluster and slab, or 12% of that value.", "zero_point_terms": "They are harmonic, from the vibrations of 12 atoms at and around the reacting bonds, with all the others held.", "warnings": "The optimiser's points go through the program's interface for dynamics, which can warn of a trajectory's energy whenever the search jumps to an unrelated structure. A real change of electronic state at a given structure shows against its single point, and is then listed as a doubt."}, "known_errors": ["Where 17 saddles from the same search were set against experiments, mostly for small molecules on silicon and metals, r²SCAN+rVV10's energy from the gas was off by 0.38 eV on average (70% of their mean size), and too low in 16. Against seven measured activation energies of eliminations from silanes, halodisilanes and germanes in the gas, r²SCAN+rVV10 with zero-point terms was off by 0.18 eV on average (8%), and missed our mark on the changes between like reactions (0.28 eV off, or about 100% of their mean size). On those molecules ωB97M-V (7%) and CCSD(T) (5%) met our marks. The highest step of one atom's removal didn't predict the measured activation energies of eight whole etches of Si and SiO₂, and missed our mark. Three of those, all by halogens or their atoms, had a stage for which no path to a stable product was found, and the other five were off by 0.8 eV on average (about 80%).", "In a random 44 steps with a whole barrier, a harder search from another seed moved that by a mean 0.04 eV (3%), and lowered no highest saddle by over 0.05 eV, but in two it found only a barrier 0.3 or 0.5 eV (5 or 48%) higher. Of eight with a partial or stray path, it lowered one by 1.05 eV (75% of those barriers' mean). Of 11 with no barrier, it gave a saddle in one. ", "Energies are electronic ones, extrapolated to no smearing, with no zero-point, thermal or entropy terms and no spin–orbit coupling. They hold for this slab and coverage, and the slab's size wasn't varied for this case.", "A surface that earlier steps prepared may not be in its lowest form. "], "doubts": ["In this step both of the molecule's halves form new bonds. A step in which one atom is taken and the rest escapes as a radical wasn't searched, and may be easier.", "Some of these results are doubtful; see the notes after them."], "reacting_bonds": {"mechanism_searched": "The reacting Si atom gains Br, and the Si atom from which it parts gains Br.", "site_and_mechanism": "directly", "bonds_to_form": ["Si49–Br83", "Si41–Br84"], "bonds_to_break": ["Br83–Br84", "Si49–Si41"]}, "outcome": "One saddle was found on the path. At the saddle the atoms of one new bond are still 5.0 Å apart. The molecule's second half reaches its atom only as the structure relaxes, on a stretch where no other spin state was tried. It may well land elsewhere, or escape.", "values": [{"quantity": "barrier, for a later part of the step", "definition": "The energy of the saddle less that of the adsorbed complex. The path itself starts 0.38 eV above the latter, and no barrier between those two was calculated.", "eV": {"r²SCAN+rVV10": 1.48, "HSE06-D3(BJ)": 1.36, "rev-vdW-DF2": 1.4, "RPBE": 2.12, "ωB97M-V on a cluster": 1.36}, "agreement": "The slab's 3 methods with dispersion span 0.12 eV, or 8% of r²SCAN+rVV10's value.", "zero_point_term_to_add_eV": {"r²SCAN+rVV10": 0.0}}, {"quantity": "saddle's energy from the gas, for a later part of the step", "definition": "The energy of the saddle less that of the reactants apart. It's negative where the saddle lies below the gas's level.", "eV": {"r²SCAN+rVV10": 1.16, "HSE06-D3(BJ)": 1.0, "rev-vdW-DF2": 1.1, "RPBE": 2.24, "ωB97M-V on a cluster": 1.03}, "agreement": "The slab's 3 methods with dispersion agree on the sign, and span 0.16 eV, or 14% of r²SCAN+rVV10's value. RPBE, without dispersion, has the same sign as r²SCAN+rVV10.", "zero_point_term_to_add_eV": {"r²SCAN+rVV10": 0.01}}, {"quantity": "reverse barrier, for a part of the step", "definition": "The energy of the saddle less that of the path's end.", "eV": {"r²SCAN+rVV10": 2.39, "HSE06-D3(BJ)": 2.38, "rev-vdW-DF2": 2.12, "RPBE": 1.95, "ωB97M-V on a cluster": 2.59}, "agreement": "The slab's 3 methods with dispersion span 0.27 eV, or 11% of r²SCAN+rVV10's value.", "zero_point_term_to_add_eV": {"r²SCAN+rVV10": -0.03}}, {"quantity": "largest rise", "definition": "Each method's own largest rise from one state to a later one, between the reactants and the products, among the states that it calculated. In r²SCAN+rVV10 it's from the adsorbed complex to the saddle.", "eV": {"r²SCAN+rVV10": 1.48, "HSE06-D3(BJ)": 1.36, "rev-vdW-DF2": 1.4, "RPBE": 2.24, "ωB97M-V on a cluster": 1.36}, "agreement": "The slab's 3 methods with dispersion span 0.12 eV, or 8% of r²SCAN+rVV10's value.", "zero_point_term_to_add_eV": {"r²SCAN+rVV10": 0.0}}, {"quantity": "adsorption energy", "definition": "The energy of the adsorbed complex less that of the reactants apart. It's negative where the gas binds, before it reacts. Only places near the reacting sites were searched.", "eV": {"r²SCAN+rVV10": -0.32, "HSE06-D3(BJ)": -0.36, "rev-vdW-DF2": -0.3, "ωB97M-V on a cluster": -0.32}, "zero_point_term_to_add_eV": {"r²SCAN+rVV10": 0.01}}, {"quantity": "reaction energy", "definition": "The energy of the path's end less that of the reactants apart. It's negative where the step releases energy. The product is the minimum in which this path ends, and may not be the lowest.", "eV": {"r²SCAN+rVV10": -1.23, "HSE06-D3(BJ)": -1.37, "rev-vdW-DF2": -1.02, "RPBE": 0.28, "ωB97M-V on a cluster": -1.56}, "agreement": "The slab's 3 methods with dispersion agree on the sign, and span 0.35 eV, or 28% of r²SCAN+rVV10's value. RPBE, without dispersion, has the opposite sign to r²SCAN+rVV10.", "zero_point_term_to_add_eV": {"r²SCAN+rVV10": 0.04}}], "notes": ["A separate search over sites and conformers found no product of this equation alone that lies more than 0.05 eV below this path's."], "states": {"about": "All of these are r²SCAN+rVV10's, unless a key names another method. An atom's number is its place in the cell, and a bonded neighbour is any atom within about 1.3 times the sum of the covalent radii, which at a saddle can be a mere contact. Energies count from the surface before the step, with any arriving gas far away. An imaginary wavenumber is from DFT's curvature along a direction that the optimiser's model gave, so its size is a lower limit. Bader's charges are left out where their basins were doubtful, and on a slab with covalent bonds between like atoms, where their signs can mislead. Löwdin's are on another scale, and are too positive by the electrons that their orbitals miss, as their mean shows. A slab's gap and edges are those of the whole thin slab at its k-points, surface states and underside included, so they aren't the material's own. Those points omit Γ, so they can overstate even the slab's gap, and serve only to compare states. Where a molecule has no bound empty level, its LUMO is a state of its box. The dipole is the whole cell's, and is positive where its positive end is on top.", "in_order": [{"state": "the surface before the step", "is": "a minimum", "lengths_Å": {"Si49–Si41": 2.33}, "bonded_neighbours_Å": {"Si41": "Si49 2.33, Si37 2.33, Si50 2.35, Si34 2.38", "Si49": "Br73 2.19, Br81 2.31, Si48 2.31, Si41 2.33"}, "loewdin_charges_e": {"Si41": -0.01, "Si49": 0.47, "mean of all atoms": 0.04}, "gap_eV": {"r²SCAN+rVV10": 1.41, "HSE06-D3(BJ)": 1.85}, "band_edges_from_the_vacuum_eV": {"r²SCAN+rVV10": {"highest_filled": -5.82, "lowest_empty": -4.41}, "HSE06-D3(BJ)": {"highest_filled": -6.13, "lowest_empty": -4.28}}, "dipole_e_Å": -0.47}, {"state": "the arriving gas", "is": "a molecule of Br₂", "lengths_Å": {"Br83–Br84": 2.29}, "bonded_neighbours_Å": {"Br83": "Br84 2.29", "Br84": "Br83 2.29"}, "loewdin_charges_e": {"Br83": 0.03, "Br84": 0.03, "mean of all atoms": 0.03}, "homo_lumo_gap_eV": {"r²SCAN+rVV10": 2.65, "HSE06-D3(BJ)": 3.71}}, {"state": "the adsorbed complex", "is": "a minimum off the path, the lowest that was found with the gas whole, which may lie at another site", "energy_eV": -0.32, "lengths_Å": {"Br83–Br84": 2.32, "Br84–Br75": 3.06, "Br84–Br81": 3.54}, "bonded_neighbours_Å": {"Br75": "Si51 2.25", "Br81": "Si49 2.30, Si52 2.52", "Br83": "Br84 2.32", "Br84": "Br83 2.32"}, "loewdin_charges_e": {"Br75": -0.1, "Br81": 0.05, "Br83": -0.03, "Br84": 0.01, "mean of all atoms": 0.04}, "gap_eV": {"r²SCAN+rVV10": 1.39, "HSE06-D3(BJ)": 1.83}, "dipole_e_Å": -0.62}, {"state": "the path's start", "is": "a minimum", "energy_eV": 0.06, "lengths_Å": {"Si49–Br83": 6.6, "Si41–Br84": 6.18, "Br83–Br84": 2.32, "Si49–Si41": 2.41}, "other_bonds_since_the_reactants": "Si52–Br81 parted"}, {"state": "the saddle", "is": "a saddle", "energy_eV": 1.16, "lengths_Å": {"Si49–Br83": 5.02, "Si41–Br84": 3.3, "Br83–Br84": 2.34, "Si49–Si41": 2.54}, "angles_deg": {"Br84–Br83–Si49": 18, "Si41–Si49–Br83": 89, "Br83–Br84–Si41": 165, "Si49–Si41–Br84": 58}, "imaginary_wavenumber_per_cm": 49, "bonded_neighbours_Å": {"Si41": "Si50 2.40, Si37 2.43, Si34 2.44, Si49 2.54", "Si49": "Br73 2.22, Br81 2.29, Br84 2.89, Si48 2.31, Si41 2.54", "Br83": "Br84 2.34", "Br84": "Br83 2.34, Si49 2.89"}, "loewdin_charges_e": {"Si41": 0.02, "Si49": 0.41, "Br83": -0.04, "Br84": 0.06, "mean of all atoms": 0.04}, "gap_eV": {"r²SCAN+rVV10": 0.93, "HSE06-D3(BJ)": 1.48}, "dipole_e_Å": -0.47, "other_bonds_since_the_reactants": "Si52–Br81 parted"}, {"state": "the path's end", "is": "a minimum", "energy_eV": -1.23, "lengths_Å": {"Si49–Br83": 2.31, "Si41–Br84": 2.3, "Br83–Br84": 3.37, "Si49–Si41": 4.35}, "bonded_neighbours_Å": {"Si41": "Br84 2.30, Si34 2.33, Si50 2.34, Si37 2.37", "Si49": "Br73 2.24, Br81 2.25, Br83 2.31, Br76 2.65, Br84 2.78, Si48 2.52", "Br83": "Si49 2.31", "Br84": "Si41 2.30, Si49 2.78"}, "loewdin_charges_e": {"Si41": 0.21, "Si49": 0.61, "Br83": -0.21, "Br84": -0.04, "mean of all atoms": 0.04}, "gap_eV": {"r²SCAN+rVV10": 1.58, "HSE06-D3(BJ)": 2.04}, "dipole_e_Å": -0.62, "other_bonds_since_the_reactants": "Si49–Br76 and Si49–Br84 formed, and Si52–Br81 parted"}]}, "structures": {"about": "Positions in Å of the reacting groups and the atoms that hold them, with the vacuum along +z. The minima and saddles are r²SCAN+rVV10's. The slab is periodic in its plane, so two bonded atoms may be printed a cell apart.", "the path's start": "Si34 2.75 8.10 12.52; Si37 5.49 5.37 12.26; Si41 4.17 6.58 13.76; Si48 1.22 3.99 13.67; Si49 2.72 5.12 15.03; Si50 5.94 7.59 14.94; Br73 1.99 6.70 16.33; Br76 5.42 4.78 16.56; Br81 2.65 3.40 16.64; Br83 2.96 5.43 21.62; Br84 2.84 4.60 19.46", "the saddle": "Si34 2.75 8.11 12.56; Si37 5.39 5.39 12.45; Si41 4.06 6.68 14.02; Si48 1.30 3.92 13.52; Si49 2.45 5.08 15.17; Si50 6.02 7.67 14.99; Br73 0.45 5.73 15.89; Br76 5.50 4.63 16.54; Br81 2.67 3.44 16.74; Br83 2.91 7.74 19.39; Br84 3.15 7.03 17.17", "the path's end": "Si34 2.74 8.27 12.23; Si37 5.35 5.36 12.29; Si41 4.18 6.99 13.55; Si48 1.40 3.90 14.15; Si49 2.04 4.59 16.49; Si50 5.97 7.69 14.87; Br73 -0.16 4.98 16.71; Br76 4.63 4.69 15.93; Br81 2.58 2.66 17.52; Br83 2.65 5.93 18.27; Br84 2.44 6.94 15.06"}, "notes_on_the_results": {"doubts": ["The layer is crowded, with a Br of the reacting atom 3.02 Å from another atom's, and the energies include that strain or its relief.", "By the path's start, Si52–Br81 parted too. The equation doesn't show that, and the energies include it.", "Before the step Br81 bridges the reacting atom and another, which the site's formula doesn't show.", "In the path's end Br76 bridges Si49 and Si52, which the equation doesn't show.", "By the path's start Br76, Br81 and Br82 have already moved by over 1 Å, with Si52–Br81 parted. No saddle was located for that, and one may lie higher."]}, "run_times": ["search for the lowest product with the learned potential PET-MAD and D3(BJ), 2 runs (82 to 84 atoms): 261 to 307 s each on 16 vCPUs (AMD EPYC).", "r²SCAN+rVV10 relaxation, with the learned potential PET-MAD choosing the steps, 18 runs (80 to 84 atoms): 28 to 130 s each on 16 vCPUs (AMD EPYC, Intel Xeon).", "r²SCAN+rVV10 single point, with a search for lower electronic states, 24 runs (80 to 84 atoms): 43 to 377 s each on 16 vCPUs (AMD EPYC, Intel Xeon).", "r²SCAN+rVV10 relaxation of a molecule in the DFT code, with the learned potential PET-MAD choosing the steps (2 atoms): 9 s on 8 vCPUs (AMD EPYC).", "r²SCAN+rVV10 single point of a molecule in the DFT code, with a search for lower electronic states (2 atoms): 12 s on 8 vCPUs (AMD EPYC).", "relaxations with the learned potential PET-MAD and D3(BJ) (82 atoms): 117 s on 8 vCPUs (Intel Xeon).", "search for the step's paths with the learned potential PET-MAD and D3(BJ), 2 runs (84 atoms): 2,198 to 5,210 s each on 16 vCPUs (AMD EPYC).", "starts for a second search with the learned potential PET-MAD and D3(BJ), 2 runs (84 atoms): 180 to 271 s each on 8 vCPUs (AMD EPYC).", "searches for saddles and their ends with a learned potential, and not DFT, 2 runs (84 atoms): 78 to 332 s each on one shared H100.", "r²SCAN+rVV10 search for saddles and their ends in the DFT code, with the learned potential PET-MAD choosing the steps, 2 runs (84 atoms): 2,867 to 3,331 s each on 16 vCPUs (Intel Xeon).", "rev-vdW-DF2 single point of a molecule in the DFT code, with a search for lower electronic states (2 atoms): 9 s on 8 vCPUs (AMD EPYC).", "RPBE single point of a molecule in the DFT code, with a search for lower electronic states (2 atoms): 5 s on 8 vCPUs (AMD EPYC).", "HSE06-D3(BJ) single point of a molecule in the DFT code, with a search for lower electronic states (2 atoms): 8 s on 8 vCPUs (AMD EPYC).", "ωB97M-V single point of a molecule in the DFT code, with a search for lower electronic states (2 atoms): 19 s on 8 vCPUs (AMD EPYC).", "rev-vdW-DF2 single point, with a search for lower electronic states, 4 runs (82 to 84 atoms): 34 to 51 s each on 16 vCPUs (AMD EPYC).", "RPBE single point, with a search for lower electronic states, 4 runs (82 to 84 atoms): 28 to 46 s each on 16 vCPUs (AMD EPYC, Intel Xeon).", "HSE06-D3(BJ) single point, with a search for lower electronic states, 3 runs (82 to 84 atoms): 14 to 17 s each on one H100.", "ωB97M-V single point, with a search for lower electronic states, 3 runs (82 to 84 atoms): 36 to 41 s each on one H100.", "r²SCAN+rVV10 force constants by finite differences in the DFT code, 9 runs (82 to 84 atoms): 576 to 1,098 s each on 16 vCPUs (AMD EPYC 9755, Intel Xeon 6975P-C).", "r²SCAN+rVV10 force constants by finite differences in the DFT code (2 atoms): 21 s on 8 vCPUs (AMD EPYC).", "single points on a second search's paths with the learned potential PET-MAD and D3(BJ) (84 atoms): 39 s on 4 vCPUs (Intel Xeon).", "HSE06-D3(BJ) single point, with a search for lower electronic states (82 atoms): 16 s on one H200.", "rev-vdW-DF2 single points on 3 structures in the DFT code, with a search for lower electronic states, 2 runs (84 atoms): 144 to 173 s each on 16 vCPUs (AMD EPYC).", "RPBE single points on 3 structures in the DFT code, with a search for lower electronic states, 2 runs (84 atoms): 135 to 278 s each on 16 vCPUs (AMD EPYC, Intel Xeon).", "HSE06-D3(BJ) single points on 3 structures in the DFT code, with a search for lower electronic states, 2 runs (84 atoms): 51 to 54 s each on one H100.", "single points of a molecule or a capped cluster in HSE06-D3(BJ), ωB97M-V, r²SCAN+rVV10, in a triple-zeta basis, in the DFT code, 8 runs (32 to 34 atoms): 61 to 156 s each on 16 vCPUs (Intel Xeon).", "single points of a molecule or a capped cluster in HSE06-D3(BJ), ωB97M-V, r²SCAN+rVV10, in a triple-zeta basis, in the DFT code (2 atoms): 4 s on 8 vCPUs (AMD EPYC).", "search for open lines to the bond with the learned potential PET-MAD and D3(BJ) (84 atoms): 285 s on 16 vCPUs (AMD EPYC).", "r²SCAN+rVV10 search for a direct attack in the DFT code, with the learned potential PET-MAD choosing the steps (84 atoms): 481 s on 16 vCPUs (Intel Xeon).", "first guesses at the step's saddles with the learned potential PET-MAD and D3(BJ) (84 atoms): 160 s on 16 vCPUs (AMD EPYC).", "relaxations with a learned potential, and not DFT (84 atoms): 52 s on one shared H100.", "checks of the proposed structures with the learned potential PET-MAD and D3(BJ) (84 atoms): 17 s on 8 vCPUs (Intel Xeon).", "search for an intact product with the learned potential PET-MAD and D3(BJ) (84 atoms): 424 s on 16 vCPUs (AMD EPYC)."]}